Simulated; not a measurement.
{"formula": "FeSb2O4", "space_group": "P4_2/mbc", "property": "magnetic ground state among collinear orders", "method": {"name": "r²SCAN+U (U = 2.5 eV on Fe)", "program": "dft", "known_error": "On oxides and halides with a U in our tests, it told rightly whether a magnet has a net moment or is an antiferromagnet in 158 of 184, missed measured ordered moments by 0.3 μB on average, and gave an order to 10 of 11 that really have none. Its competing phases and elements may have used one too. Put on one zero, their energies agreed within 0.13 meV per atom in nine of ten, but about one magnetic run in fifty ended in another state."}, "notes": ["The moments are spins alone, and a site's is that within a sphere whose radius is about 0.4 of its atom's shortest bond.", "The values with spin–orbit coupling rest on a further run, with no atom moved and the spins started along c. All the others leave it out.", "In our tests on oxides, the gap in r²SCAN with a U missed measured ones by 0.5 eV on average, and was about as often too wide as too narrow."], "caution": "Some of these results are doubtful; see the notes after them.", "values": {"magnetic_order": "antiferromagnetic", "kind_of_order_is_decided_in_this_method": true, "net_moment_μB_per_formula_unit": 0.0, "site_moments_μB": {"Fe": [3.47, -3.47]}, "with_spin_orbit": {"sizes_of_spin_moments_μB": {"Fe": 3.46}}, "without_it_on_the_same_k_points": {"sizes_of_spin_moments_μB": {"Fe": 3.46}}, "list_of_orders": [{"order": "the ground state's order (spins opposed in all of the Fe–Fe pairs at 2.97 Å and none at 6.14 Å)", "energy_meV_per_magnetic_atom": -15.1}, {"order": "spins opposed in all of the Fe–Fe pairs at 2.97 Å and half at 6.14 Å", "energy_meV_per_magnetic_atom": -13.4}, {"order": "spins opposed in all of the Fe–Fe pairs at 2.97 Å and all at 6.14 Å", "energy_meV_per_magnetic_atom": -11.7}, {"order": "spins opposed in half of the Fe–Fe pairs at 2.97 Å and all at 6.14 Å", "energy_meV_per_magnetic_atom": -9.4}, {"order": "parallel spins", "energy_meV_per_magnetic_atom": 0}]}, "structure": {"cell": {"a": 8.694, "c": 5.916}, "sites": [["Fe", "4d", 0, 0.5, 0.25], ["Sb", "8h", 0.1661, 0.1768, 0], ["O", "8g", 0.1793, 0.6793, 0.25], ["O", "8h", 0.1398, 0.3987, 0]], "relaxed_in": "r²SCAN+U (U = 2.5 eV on Fe)", "starting_structure": "a measured one from the Crystallography Open Database"}, "measured": ["The measured magnetic order is antiferromagnetic, in a mainly A-type pattern, by neutron diffraction, on a powder, at low temperature (Whitaker et al., Journal of Materials Chemistry, 2011).", "The measured ordered moment of its Fe atoms is about 3.8 μB, at 4.2 K, by neutron diffraction, on a powder (Gonzalo et al., Physical Review, 1966).", "A real order can be non-collinear, or repeat over a longer distance than any of the few arrangements that are calculated.", "An ordered moment that is measured by neutrons includes the orbital part, and in an antiferromagnet is lowered by zero-point fluctuations of the spins, while a calculated one is the spin within a sphere."], "ground_state": {"method": "r²SCAN+U", "program": "dft", "energy_above_hull_meV_per_atom": 0}, "notes_on_the_results": {"notes": ["By their coarse meshes of k-points, the list's energies can be several meV off.", "Spins are opposed in all of the Fe–Fe pairs at 2.96 Å. The spins form alternating (001) layers, 3.0 Å apart.", "This is the lowest state found from 11 collinear starts. The list's distances and energies, per Fe, are from rougher runs with fewer k-points, on the structure relaxed from parallel spins. With the two compared states relaxed and with the full k-points, this state lies 15.6 meV per Fe below parallel spins. The list leaves out further states, from −9.0 up.", "The electrons with a U may settle in several states, and this is the lowest that a search found in this cell."]}}